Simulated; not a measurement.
{"formula": "Mg2TeO5", "space_group": "C2/c", "property": "electronic permittivity and Born charges", "method": {"name": "HSE06 perturbation theory, with the ions held, on the structure from r²SCAN", "program": "dft", "known_error": "In our tests of HSE06 on 19 crystals without moments, the electronic permittivity was typically 2% from the measured one, and at worst 35% too low."}, "notes": ["Those differ slightly, which adds to the error of any difference between the runs, and can by itself fail a check.", "The indices and the reflectance, at normal incidence, hold well below the gap and above the vibrations, and the polarisability is by Clausius and Mossotti's relation. A single permittivity is a mean over directions, and the single index and the reflectance follow from the mean electronic permittivity. The principal indices are listed lowest first, and the birefringence is their spread.", "Tensors have x along a and y in the plane of a and b, and a Born tensor is that of the atom at its site's listed position, with a row for each direction of the field. An element's sites are numbered in the structure's order.", "The structure's stability wasn't tested in HSE06.", "The values leave out spin–orbit coupling.", "The remaining notes are on the crystal's structure and ground state.", "The gap in r²SCAN is typically 20 to 30% too narrow, by our tests."], "caution": "Some of these results are doubtful; see the notes after them.", "values": {"electronic_permittivity": 3.2, "refractive_index": 1.79, "principal_refractive_indices": [1.748, 1.806, 1.815], "birefringence": 0.068, "reflectance_below_the_gap": 0.08, "electronic_polarisability_Å3_per_formula_unit": 8.96, "electronic_permittivity_tensor": [[3.06, 0, -0.04], [0, 3.26, 0], [-0.04, 0, 3.29]], "born_charges_e": [{"site": "Mg", "mean": 2.19, "tensor": [[2.12, 0.19, 0.11], [0.07, 2.36, -0.22], [0.08, 0.14, 2.08]]}, {"site": "Te", "mean": 4.94, "tensor": [[4.47, 0.3, -0.52], [-0.12, 4.64, -0.03], [-0.55, -0.64, 5.71]]}, {"site": "O1", "mean": -2.13, "tensor": [[-1.57, 0, 0.77], [0, -1.91, 0], [0.8, 0, -2.91]]}, {"site": "O2", "mean": -1.83, "tensor": [[-1.55, -0.34, 0.16], [-0.32, -2.1, 0.08], [0.18, 0.17, -1.85]]}, {"site": "O3", "mean": -1.76, "tensor": [[-2.02, -0.05, -0.39], [-0.09, -1.63, -0.18], [-0.39, -0.12, -1.63]]}]}, "structure": {"cell": {"a": 10.36, "b": 5.153, "c": 7.182, "beta": 112.34}, "sites": [["Mg", "8f", 0.1356, 0.4837, 0.2354], ["Te", "4a", 0, 0, 0], ["O", "4e", 0, 0.8192, 0.25], ["O", "8f", 0.0775, 0.3189, 0.4562], ["O", "8f", 0.1778, 0.1403, 0.1425]], "relaxed_in": "r²SCAN", "starting_structure": "a calculated one from the Alexandria database"}, "ground_state": {"method": "r²SCAN", "program": "dft", "energy_above_hull_meV_per_atom": 10, "magnetic_order": "none"}, "notes_on_the_results": {"notes": ["The field's k-mesh was a little too coarse. So HSE06's response is corrected by two thirds of the change that r²SCAN shows from that mesh to a converged one, since HSE06's electronic permittivity changed by about that share in our tests. Uncorrected, the mean electronic permittivity is 3.18."]}, "run_times": {"this_property": ["HSE06 single point (16 atoms, 15 k-points): 7 s on 16 vCPUs (AMD EPYC).", "HSE06 DFPT permittivity and Born charges with their ground state (16 atoms, 15 k-points): 6.8 min on 16 vCPUs (AMD EPYC).", "r²SCAN DFPT permittivity and Born charges with their ground state (16 atoms, 15 k-points): 46 s on 4 vCPUs (AMD EPYC).", "r²SCAN DFPT permittivity and Born charges with their ground state (16 atoms, 60 k-points, further k-points of its own for the field's response): 15 s on 16 vCPUs (AMD EPYC).", "Together these used 2.0 vCPU-hours."]}}